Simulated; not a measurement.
{"series": "On surfaces of HfF₄, a metal atom takes 2 C₂H₅ in exchange for the surface's halide", "what_changes": "the face or the site", "about": "These values are gathered from the members' own records, and the series may have further members that aren't given here. A pair of members is compared in the methods that have both. The methods disagree on it if two put it in opposite orders, each by more than any stated margin, and it's otherwise too close to tell if one is within that margin. Signs are counted likewise. A percentage is null where the mean size is within the margin. Agreement between methods doesn't show that they're right.", "quantities": [{"quantity": "the energy to take up the last ligand from its acid, in eV", "methods_and_checks": ["A model of a step in thermal atomic layer etching. Materials and reagents are varied systematically, so this pair needn't be a known or workable etch. Each value is the energy of its equation's right side less the left, so a large positive one is a very unfavourable step. What isn't in square brackets is a gas. Each gas is the one written molecule, though some would condense or form dimers, as those of Al and Ga do strongly. Plane-wave PAW DFT, with no zero-point terms. Learned potentials proposed the structures, r²SCAN+rVV10 converged them, and any other method is a single point on those. RPBE has no dispersion term, so can put a state that dispersion binds, as it does a large adsorbed molecule, far too high. This sort missed our check against the temperatures at which chlorosilanes and TiCl₄ begin to etch fluoride powders, which tests only an order. Over 17 cases, the energy of an atom's whole removal from one flat face in r²SCAN+rVV10 put 28 of 38 like pairs (74%) in the measured order, where the mark was 75% and chance gives 50%. Those cases rest on seven slabs, and no other ligand or sort of surface was tested. With two or more ligands on the atom, one search alone can miss a far lower form. "], "members": [{"member": "HfF₄(-111)", "note": "[Hf with 1 C₂H₅] + C₂H₆ → [Hf with 2 C₂H₅] + HF. With 2 C₂H₅, a form with a ligand on a neighbouring atom may lie lower. This slab ends otherwise than ZrF₄'s of the same face, with two terminal F on the site for one, so their difference isn't the element's.", "r²SCAN+rVV10": 2.45, "HSE06-D3(BJ)": 2.32, "rev-vdW-DF2": 2.4, "RPBE": 2.63, "ωB97M-V": 2.39}, {"member": "HfF₄(100)", "note": "[Hf with 1 C₂H₅] + C₂H₆ → [Hf with 2 C₂H₅] + HF. With 2 C₂H₅, a form with a ligand on a neighbouring atom may lie lower.", "r²SCAN+rVV10": 2.79, "HSE06-D3(BJ)": 2.7, "rev-vdW-DF2": 2.77, "ωB97M-V": 2.69}, {"member": "HfF₄(100) with one added HfF₄ unit", "note": "[Hf with 1 C₂H₅] + C₂H₆ → [Hf with 2 C₂H₅] + HF. It starts from a rebuilt surface, 0.09 eV below the prepared one in r²SCAN+rVV10, in which the Hf atom has 6 F as neighbours. HSE06-D3(BJ), rev-vdW-DF2 and above all RPBE put the prepared surface below the rebuilt one, which shifts their values wherever only one side is rebuilt. With 2 C₂H₅, a form with a ligand on a neighbouring atom may lie lower.", "r²SCAN+rVV10": 2.37, "HSE06-D3(BJ)": 2.27, "rev-vdW-DF2": 2.34, "RPBE": 2.69, "ωB97M-V": 2.3}, {"member": "amorphous HfF₄", "note": "[Hf with 1 C₂H₅] + C₂H₆ → [Hf with 2 C₂H₅] + HF. With 2 C₂H₅, a form with a ligand on a neighbouring atom may lie lower. Its own record lists a doubt.", "r²SCAN+rVV10": 2.49, "HSE06-D3(BJ)": 2.28, "rev-vdW-DF2": 2.36, "ωB97M-V": 2.41}]}, {"quantity": "the energy for the atom to leave with its ligands, in eV", "methods_and_checks": ["A model of a step in thermal atomic layer etching. Materials and reagents are varied systematically, so this pair needn't be a known or workable etch. Each value is the energy of its equation's right side less the left, so a large positive one is a very unfavourable step. What isn't in square brackets is a gas. Each gas is the one written molecule, though some would condense or form dimers, as those of Al and Ga do strongly. Plane-wave PAW DFT, with no zero-point terms. Learned potentials proposed the structures, r²SCAN+rVV10 converged them, and any other method is a single point on those. RPBE has no dispersion term, so can put a state that dispersion binds, as it does a large adsorbed molecule, far too high. This sort missed our check against the temperatures at which chlorosilanes and TiCl₄ begin to etch fluoride powders, which tests only an order. Over 17 cases, the energy of an atom's whole removal from one flat face in r²SCAN+rVV10 put 28 of 38 like pairs (74%) in the measured order, where the mark was 75% and chance gives 50%. Those cases rest on seven slabs, and no other ligand or sort of surface was tested. With two or more ligands on the atom, one search alone can miss a far lower form. "], "members": [{"member": "HfF₄(-111)", "note": "[Hf with 2 C₂H₅] → [vacancy] + HfF₂(C₂H₅)₂. With 2 C₂H₅, a form with a ligand on a neighbouring atom may lie lower. This slab ends otherwise than ZrF₄'s of the same face, with two terminal F on the site for one, so their difference isn't the element's.", "r²SCAN+rVV10": 3.0, "HSE06-D3(BJ)": 2.87, "rev-vdW-DF2": 2.32, "RPBE": 0.59, "ωB97M-V": 3.04}, {"member": "HfF₄(100)", "note": "[Hf with 2 C₂H₅] → [vacancy] + HfF₂(C₂H₅)₂. With 2 C₂H₅, a form with a ligand on a neighbouring atom may lie lower.", "r²SCAN+rVV10": 3.54, "HSE06-D3(BJ)": 3.07, "rev-vdW-DF2": 2.43, "ωB97M-V": 3.6}, {"member": "HfF₄(100) with one added HfF₄ unit", "note": "[Hf with 2 C₂H₅] → [vacancy] + HfF₂(C₂H₅)₂. It starts from a rebuilt surface, 0.09 eV below the prepared one in r²SCAN+rVV10, in which the Hf atom has 6 F as neighbours. HSE06-D3(BJ), rev-vdW-DF2 and above all RPBE put the prepared surface below the rebuilt one, which shifts their values wherever only one side is rebuilt. With 2 C₂H₅, a form with a ligand on a neighbouring atom may lie lower.", "r²SCAN+rVV10": 2.43, "HSE06-D3(BJ)": 2.0, "rev-vdW-DF2": 1.61, "RPBE": -0.4, "ωB97M-V": 2.46}, {"member": "amorphous HfF₄", "note": "[Hf with 2 C₂H₅] → [vacancy] + HfF₂(C₂H₅)₂. With 2 C₂H₅, a form with a ligand on a neighbouring atom may lie lower. Its own record lists a doubt.", "r²SCAN+rVV10": 3.12, "HSE06-D3(BJ)": 2.91, "rev-vdW-DF2": 2.33, "ωB97M-V": 3.18}]}, {"quantity": "the energy of the whole removal from this site, in eV", "methods_and_checks": ["A model of a step in thermal atomic layer etching. Materials and reagents are varied systematically, so this pair needn't be a known or workable etch. Each value is the energy of its equation's right side less the left, so a large positive one is a very unfavourable step. What isn't in square brackets is a gas. Each gas is the one written molecule, though some would condense or form dimers, as those of Al and Ga do strongly. Plane-wave PAW DFT, with no zero-point terms. Learned potentials proposed the structures, r²SCAN+rVV10 converged them, and any other method is a single point on those. RPBE has no dispersion term, so can put a state that dispersion binds, as it does a large adsorbed molecule, far too high. This sort missed our check against the temperatures at which chlorosilanes and TiCl₄ begin to etch fluoride powders, which tests only an order. Over 17 cases, the energy of an atom's whole removal from one flat face in r²SCAN+rVV10 put 28 of 38 like pairs (74%) in the measured order, where the mark was 75% and chance gives 50%. Those cases rest on seven slabs, and no other ligand or sort of surface was tested. With two or more ligands on the atom, one search alone can miss a far lower form. "], "members": [{"member": "HfF₄(-111)", "note": "[surface] + 2 C₂H₆ → [vacancy] + HfF₂(C₂H₅)₂ + 2 HF. This slab ends otherwise than ZrF₄'s of the same face, with two terminal F on the site for one, so their difference isn't the element's.", "r²SCAN+rVV10": 7.81, "HSE06-D3(BJ)": 7.42, "rev-vdW-DF2": 7.06, "RPBE": 5.99, "ωB97M-V": 7.69}, {"member": "HfF₄(100)", "note": "[surface] + 2 C₂H₆ → [vacancy] + HfF₂(C₂H₅)₂ + 2 HF.", "r²SCAN+rVV10": 8.5, "HSE06-D3(BJ)": 7.85, "rev-vdW-DF2": 7.41, "RPBE": 5.63, "ωB97M-V": 8.43}, {"member": "HfF₄(100) with one added HfF₄ unit", "note": "[surface] + 2 C₂H₆ → [vacancy] + HfF₂(C₂H₅)₂ + 2 HF. It starts from a rebuilt surface, 0.09 eV below the prepared one in r²SCAN+rVV10, in which the Hf atom has 6 F as neighbours. HSE06-D3(BJ), rev-vdW-DF2 and above all RPBE put the prepared surface below the rebuilt one, which shifts their values wherever only one side is rebuilt.", "r²SCAN+rVV10": 7.07, "HSE06-D3(BJ)": 6.23, "rev-vdW-DF2": 5.98, "ωB97M-V": 7.01}, {"member": "amorphous HfF₄", "note": "[surface] + 2 C₂H₆ → [vacancy] + HfF₂(C₂H₅)₂ + 2 HF. Its own record lists a doubt.", "r²SCAN+rVV10": 7.85, "HSE06-D3(BJ)": 7.35, "rev-vdW-DF2": 6.94, "RPBE": 5.54, "ωB97M-V": 7.8}]}, {"quantity": "the energy to take up the last ligand from another reagent, in eV", "methods_and_checks": ["A model of a step in thermal atomic layer etching. Materials and reagents are varied systematically, so this pair needn't be a known or workable etch. Each value is the energy of its equation's right side less the left, so a large positive one is a very unfavourable step. What isn't in square brackets is a gas. Each gas is the one written molecule, though some would condense or form dimers, as those of Al and Ga do strongly. Plane-wave PAW DFT, with no zero-point terms. Learned potentials proposed the structures, r²SCAN+rVV10 converged them, and any other method is a single point on those. RPBE has no dispersion term, so can put a state that dispersion binds, as it does a large adsorbed molecule, far too high. This sort missed our check against the temperatures at which chlorosilanes and TiCl₄ begin to etch fluoride powders, which tests only an order. Over 17 cases, the energy of an atom's whole removal from one flat face in r²SCAN+rVV10 put 28 of 38 like pairs (74%) in the measured order, where the mark was 75% and chance gives 50%. Those cases rest on seven slabs, and no other ligand or sort of surface was tested. With two or more ligands on the atom, one search alone can miss a far lower form. "], "members": [{"member": "HfF₄(-111)", "note": "[Hf with 1 C₂H₅] + Zn(C₂H₅)₂ → [Hf with 2 C₂H₅] + ZnF(C₂H₅). With 2 C₂H₅, a form with a ligand on a neighbouring atom may lie lower. This slab ends otherwise than ZrF₄'s of the same face, with two terminal F on the site for one, so their difference isn't the element's.", "r²SCAN+rVV10": 1.14, "HSE06-D3(BJ)": 1.1, "rev-vdW-DF2": 1.13, "RPBE": 1.35, "ωB97M-V": 1.13}, {"member": "HfF₄(100)", "note": "[Hf with 1 C₂H₅] + Zn(C₂H₅)₂ → [Hf with 2 C₂H₅] + ZnF(C₂H₅). With 2 C₂H₅, a form with a ligand on a neighbouring atom may lie lower.", "r²SCAN+rVV10": 1.47, "rev-vdW-DF2": 1.5, "ωB97M-V": 1.43}, {"member": "HfF₄(100) with one added HfF₄ unit", "note": "[Hf with 1 C₂H₅] + Zn(C₂H₅)₂ → [Hf with 2 C₂H₅] + ZnF(C₂H₅). It starts from a rebuilt surface, 0.09 eV below the prepared one in r²SCAN+rVV10, in which the Hf atom has 6 F as neighbours. HSE06-D3(BJ), rev-vdW-DF2 and above all RPBE put the prepared surface below the rebuilt one, which shifts their values wherever only one side is rebuilt. With 2 C₂H₅, a form with a ligand on a neighbouring atom may lie lower.", "r²SCAN+rVV10": 1.05, "HSE06-D3(BJ)": 1.05, "rev-vdW-DF2": 1.08, "RPBE": 1.41, "ωB97M-V": 1.04}, {"member": "amorphous HfF₄", "note": "[Hf with 1 C₂H₅] + Zn(C₂H₅)₂ → [Hf with 2 C₂H₅] + ZnF(C₂H₅). With 2 C₂H₅, a form with a ligand on a neighbouring atom may lie lower. Its own record lists a doubt.", "r²SCAN+rVV10": 1.17, "HSE06-D3(BJ)": 1.06, "rev-vdW-DF2": 1.09, "ωB97M-V": 1.14}]}, {"quantity": "the energy of the whole removal from this site by that reagent, in eV", "methods_and_checks": ["A model of a step in thermal atomic layer etching. Materials and reagents are varied systematically, so this pair needn't be a known or workable etch. Each value is the energy of its equation's right side less the left, so a large positive one is a very unfavourable step. What isn't in square brackets is a gas. Each gas is the one written molecule, though some would condense or form dimers, as those of Al and Ga do strongly. Plane-wave PAW DFT, with no zero-point terms. Learned potentials proposed the structures, r²SCAN+rVV10 converged them, and any other method is a single point on those. RPBE has no dispersion term, so can put a state that dispersion binds, as it does a large adsorbed molecule, far too high. This sort missed our check against the temperatures at which chlorosilanes and TiCl₄ begin to etch fluoride powders, which tests only an order. Over 17 cases, the energy of an atom's whole removal from one flat face in r²SCAN+rVV10 put 28 of 38 like pairs (74%) in the measured order, where the mark was 75% and chance gives 50%. Those cases rest on seven slabs, and no other ligand or sort of surface was tested. With two or more ligands on the atom, one search alone can miss a far lower form. "], "members": [{"member": "HfF₄(-111)", "note": "[surface] + 2 Zn(C₂H₅)₂ → [vacancy] + HfF₂(C₂H₅)₂ + 2 ZnF(C₂H₅). This slab ends otherwise than ZrF₄'s of the same face, with two terminal F on the site for one, so their difference isn't the element's.", "r²SCAN+rVV10": 5.18, "HSE06-D3(BJ)": 4.98, "rev-vdW-DF2": 4.53, "RPBE": 3.42, "ωB97M-V": 5.17}, {"member": "HfF₄(100)", "note": "[surface] + 2 Zn(C₂H₅)₂ → [vacancy] + HfF₂(C₂H₅)₂ + 2 ZnF(C₂H₅).", "r²SCAN+rVV10": 5.87, "HSE06-D3(BJ)": 5.41, "rev-vdW-DF2": 4.87, "RPBE": 3.07, "ωB97M-V": 5.91}, {"member": "HfF₄(100) with one added HfF₄ unit", "note": "[surface] + 2 Zn(C₂H₅)₂ → [vacancy] + HfF₂(C₂H₅)₂ + 2 ZnF(C₂H₅). It starts from a rebuilt surface, 0.09 eV below the prepared one in r²SCAN+rVV10, in which the Hf atom has 6 F as neighbours. HSE06-D3(BJ), rev-vdW-DF2 and above all RPBE put the prepared surface below the rebuilt one, which shifts their values wherever only one side is rebuilt.", "r²SCAN+rVV10": 4.43, "HSE06-D3(BJ)": 3.79, "rev-vdW-DF2": 3.45, "ωB97M-V": 4.49}, {"member": "amorphous HfF₄", "note": "[surface] + 2 Zn(C₂H₅)₂ → [vacancy] + HfF₂(C₂H₅)₂ + 2 ZnF(C₂H₅). Its own record lists a doubt.", "r²SCAN+rVV10": 5.21, "HSE06-D3(BJ)": 4.91, "rev-vdW-DF2": 4.41, "RPBE": 2.97, "ωB97M-V": 5.27}]}]}